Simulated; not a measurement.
{"series": "Core levels of the products of the adsorption of the monoaminosilanes on Ru(0001), with a quarter layer of O in hcp hollows (2×2)", "what_changes": "the amino group", "about": "These values are gathered from the members' own records, and the series may have further members that aren't given here. A pair of members is compared in the methods that have both. The methods disagree on it if two put it in opposite orders, each by more than any stated margin, and it's otherwise too close to tell if one is within that margin. Signs are counted likewise. A percentage is null where the mean size is within the margin. Agreement between methods doesn't show that they're right.", "quantities": [{"quantity": "Si 2p3/2 binding energy from the Fermi level, in eV", "methods_and_checks": ["Plane-wave PAW DFT in VASP 6.6.1, as the difference of total energies with and without a core hole, corrected on a surface for the hole's periodic images. Each functional takes the same structure, which r²SCAN+rVV10 in our DFT code relaxed, mostly from a learned potential's proposal. Each element's binding energies are tied to one measured line, so the functionals' agreement on their size shows little, and it's their changes between members that test them. The runs have a frozen core, and on our test molecules r²SCAN's 2p shifts of Al, Si, P and S were on average 6 to 7% larger than all-electron PySCF's, by up to 0.6 eV, and some metals' were off by as large a share or more. A small shift whose initial- and final-state parts nearly cancel can be off by a larger one. A member with unlike atoms of an element gives the sort that its note names. Unless the quantity names an element, that atom can be of another element from one member to the next, as the one that binds comes first. Outside metals each face has its own zero, its vacuum level, so a change of binding energy between faces includes that of their potentials, and spectra wouldn't show it as it stands. Members can differ in their site and coverage, and their own records have the known errors."], "members": [{"member": "SiH3(NMe2)", "note": "2p3/2 of Si in C2H7NSi, bonded to N and H, and to 3 Ru of the surface; its sort is unchecked against measurements", "r²SCAN": 99.78, "RPBE": 99.82, "PBEsol": 99.87}, {"member": "SiH3(NEt2)", "note": "2p3/2 of Si in C4H11NSi, bonded to H and N, and to O and Ru of the surface; its sort is unchecked against measurements", "r²SCAN": 100.17, "RPBE": 100.18, "PBEsol": 100.18}, {"member": "SiH3(NiPr2)", "note": "2p3/2 of Si in C6H14NSi, bonded to N, and to O and 2 Ru of the surface; its sort is unchecked against measurements", "r²SCAN": 99.98, "RPBE": 100.0, "PBEsol": 100.02}, {"member": "SiH3(NSi2H6)", "note": "2p3/2 of Si in H4NSi3, bonded to H and N, and to O and 2 Ru of the surface; its sort is unchecked against measurements", "r²SCAN": 100.98, "RPBE": 100.94, "PBEsol": 100.94}], "agreement": {"margin": 0.1, "all methods": {"on_each_member's_sign": {"agree": 4, "disagree": 0}, "on_each_pair's_order": {"agree": 6, "disagree": 0}}, "RPBE against r²SCAN": {"on_each_member's_sign": {"agree": 4, "disagree": 0}, "on_each_pair's_order": {"agree": 6, "disagree": 0}, "mean_difference": 0.0075, "mean_absolute_difference_as_percent_of_the_mean_size": 0.0, "mean_absolute_difference_in_changes_between_members_as_percent_of_their_mean_size": 6.6}, "PBEsol against r²SCAN": {"on_each_member's_sign": {"agree": 4, "disagree": 0}, "on_each_pair's_order": {"agree": 6, "disagree": 0}, "mean_difference": 0.025, "mean_absolute_difference_as_percent_of_the_mean_size": 0.0, "mean_absolute_difference_in_changes_between_members_as_percent_of_their_mean_size": 11.1}}}, {"quantity": "shift of the named atom's line from the free molecule's, in eV", "methods_and_checks": ["Plane-wave PAW DFT in VASP 6.6.1, as the difference of total energies with and without a core hole, corrected on a surface for the hole's periodic images. Each functional takes the same structure, which r²SCAN+rVV10 in our DFT code relaxed, mostly from a learned potential's proposal. Each element's binding energies are tied to one measured line, so the functionals' agreement on their size shows little, and it's their changes between members that test them. The runs have a frozen core, and on our test molecules r²SCAN's 2p shifts of Al, Si, P and S were on average 6 to 7% larger than all-electron PySCF's, by up to 0.6 eV, and some metals' were off by as large a share or more. A small shift whose initial- and final-state parts nearly cancel can be off by a larger one. A member with unlike atoms of an element gives the sort that its note names. Unless the quantity names an element, that atom can be of another element from one member to the next, as the one that binds comes first. Outside metals each face has its own zero, its vacuum level, so a change of binding energy between faces includes that of their potentials, and spectra wouldn't show it as it stands. Members can differ in their site and coverage, and their own records have the known errors."], "members": [{"member": "SiH3(NMe2)", "note": "2p3/2 of Si in C2H7NSi, bonded to N and H, and to 3 Ru of the surface; counted from free SiH3(NMe2)'s Si bonded to 3 H and N; its sort is unchecked against measurements", "r²SCAN": -1.72, "RPBE": -1.82, "PBEsol": -1.51}, {"member": "SiH3(NEt2)", "note": "2p3/2 of Si in C4H11NSi, bonded to H and N, and to O and Ru of the surface; counted from free SiH3(NEt2)'s Si bonded to 3 H and N; its sort is unchecked against measurements", "r²SCAN": -1.17, "RPBE": -1.28, "PBEsol": -1.03}, {"member": "SiH3(NiPr2)", "note": "2p3/2 of Si in C6H14NSi, bonded to N, and to O and 2 Ru of the surface; counted from free SiH3(NiPr2)'s Si bonded to 3 H and N; its sort is unchecked against measurements", "r²SCAN": -1.22, "RPBE": -1.33, "PBEsol": -1.06}, {"member": "SiH3(NSi2H6)", "note": "2p3/2 of Si in H4NSi3, bonded to H and N, and to O and 2 Ru of the surface; counted from free SiH3(NSi2H6)'s Si bonded to 3 H and N; its sort is unchecked against measurements", "r²SCAN": -0.97, "RPBE": -1.12, "PBEsol": -0.86}], "agreement": {"margin": 0.1, "all methods": {"on_each_member's_sign": {"agree": 4, "disagree": 0}, "on_each_pair's_order": {"agree": 5, "disagree": 0, "too_close_to_tell": 1}}, "RPBE against r²SCAN": {"on_each_member's_sign": {"agree": 4, "disagree": 0}, "on_each_pair's_order": {"agree": 5, "disagree": 0, "too_close_to_tell": 1}, "mean_difference": -0.118, "mean_absolute_difference_as_percent_of_the_mean_size": 9.3, "mean_absolute_difference_in_changes_between_members_as_percent_of_their_mean_size": 6.5}, "PBEsol against r²SCAN": {"on_each_member's_sign": {"agree": 4, "disagree": 0}, "on_each_pair's_order": {"agree": 5, "disagree": 0, "too_close_to_tell": 1}, "mean_difference": 0.155, "mean_absolute_difference_as_percent_of_the_mean_size": 12.2, "mean_absolute_difference_in_changes_between_members_as_percent_of_their_mean_size": 13.9}}}, {"quantity": "N 1s binding energy from the Fermi level, in eV", "methods_and_checks": ["Plane-wave PAW DFT in VASP 6.6.1, as the difference of total energies with and without a core hole, corrected on a surface for the hole's periodic images. Each functional takes the same structure, which r²SCAN+rVV10 in our DFT code relaxed, mostly from a learned potential's proposal. Each element's binding energies are tied to one measured line, so the functionals' agreement on their size shows little, and it's their changes between members that test them. The runs have a frozen core, and on our test molecules r²SCAN's 2p shifts of Al, Si, P and S were on average 6 to 7% larger than all-electron PySCF's, by up to 0.6 eV, and some metals' were off by as large a share or more. A small shift whose initial- and final-state parts nearly cancel can be off by a larger one. A member with unlike atoms of an element gives the sort that its note names. Unless the quantity names an element, that atom can be of another element from one member to the next, as the one that binds comes first. Outside metals each face has its own zero, its vacuum level, so a change of binding energy between faces includes that of their potentials, and spectra wouldn't show it as it stands. Members can differ in their site and coverage, and their own records have the known errors."], "members": [{"member": "SiH3(NMe2)", "note": "1s of N in C2H7NSi, bonded to 2 C and Si; its sort is unchecked against measurements", "r²SCAN": 398.61, "RPBE": 398.66, "PBEsol": 398.75}, {"member": "SiH3(NEt2)", "note": "1s of N in C4H11NSi, bonded to 2 C and Si, and to Ru of the surface; its sort is unchecked against measurements", "r²SCAN": 398.53, "RPBE": 398.59, "PBEsol": 398.72}, {"member": "SiH3(NiPr2)", "note": "1s of N in C6H14NSi, bonded to 2 C and Si; its sort is unchecked against measurements", "r²SCAN": 397.6, "RPBE": 397.68, "PBEsol": 397.79}, {"member": "SiH3(NSi2H6)", "note": "1s of N in H4NSi3, bonded to 3 Si, and to 2 Ru of the surface; its sort is unchecked against measurements", "r²SCAN": 397.3, "RPBE": 397.37, "PBEsol": 397.58}], "agreement": {"margin": 0.1, "all methods": {"on_each_member's_sign": {"agree": 4, "disagree": 0}, "on_each_pair's_order": {"agree": 5, "disagree": 0, "too_close_to_tell": 1}}, "RPBE against r²SCAN": {"on_each_member's_sign": {"agree": 4, "disagree": 0}, "on_each_pair's_order": {"agree": 5, "disagree": 0, "too_close_to_tell": 1}, "mean_difference": 0.065, "mean_absolute_difference_as_percent_of_the_mean_size": 0.0, "mean_absolute_difference_in_changes_between_members_as_percent_of_their_mean_size": 2.1}, "PBEsol against r²SCAN": {"on_each_member's_sign": {"agree": 4, "disagree": 0}, "on_each_pair's_order": {"agree": 5, "disagree": 0, "too_close_to_tell": 1}, "mean_difference": 0.2, "mean_absolute_difference_as_percent_of_the_mean_size": 0.1, "mean_absolute_difference_in_changes_between_members_as_percent_of_their_mean_size": 8.6}}}, {"quantity": "C 1s binding energy from the Fermi level, in eV", "methods_and_checks": ["Plane-wave PAW DFT in VASP 6.6.1, as the difference of total energies with and without a core hole, corrected on a surface for the hole's periodic images. Each functional takes the same structure, which r²SCAN+rVV10 in our DFT code relaxed, mostly from a learned potential's proposal. Each element's binding energies are tied to one measured line, so the functionals' agreement on their size shows little, and it's their changes between members that test them. The runs have a frozen core, and on our test molecules r²SCAN's 2p shifts of Al, Si, P and S were on average 6 to 7% larger than all-electron PySCF's, by up to 0.6 eV, and some metals' were off by as large a share or more. A small shift whose initial- and final-state parts nearly cancel can be off by a larger one. A member with unlike atoms of an element gives the sort that its note names. Unless the quantity names an element, that atom can be of another element from one member to the next, as the one that binds comes first. Outside metals each face has its own zero, its vacuum level, so a change of binding energy between faces includes that of their potentials, and spectra wouldn't show it as it stands. Members can differ in their site and coverage, and their own records have the known errors."], "members": [{"member": "SiH3(NMe2)", "note": "1s of C in C2H7NSi, bonded to 3 H and N; its own record has a doubt; its sort is unchecked against measurements. With a hole in every cell the work function is under 2 eV, so the species probably draws too many electrons.", "r²SCAN": 285.92, "RPBE": 286.02, "PBEsol": 285.88}, {"member": "SiH3(NEt2)", "note": "1s of C in C4H11NSi, bonded to 2 H, N and C; its sort is unchecked against measurements", "r²SCAN": 285.33, "RPBE": 285.33, "PBEsol": 285.3}, {"member": "SiH3(NiPr2)", "note": "1s of C in C6H14NSi, bonded to H, N and 2 C; its own record has a doubt; its sort is unchecked against measurements. With a hole in every cell the work function is under 2 eV, so the species probably draws too many electrons.", "r²SCAN": 285.59, "RPBE": 285.67, "PBEsol": 285.66}], "agreement": {"margin": 0.1, "all methods": {"on_each_member's_sign": {"agree": 3, "disagree": 0}, "on_each_pair's_order": {"agree": 3, "disagree": 0}}, "RPBE against r²SCAN": {"on_each_member's_sign": {"agree": 3, "disagree": 0}, "on_each_pair's_order": {"agree": 3, "disagree": 0}, "mean_difference": 0.06, "mean_absolute_difference_as_percent_of_the_mean_size": 0.0, "mean_absolute_difference_in_changes_between_members_as_percent_of_their_mean_size": 16.9}, "PBEsol against r²SCAN": {"on_each_member's_sign": {"agree": 3, "disagree": 0}, "on_each_pair's_order": {"agree": 3, "disagree": 0}, "mean_difference": 0.0, "mean_absolute_difference_as_percent_of_the_mean_size": 0.0, "mean_absolute_difference_in_changes_between_members_as_percent_of_their_mean_size": 18.6}}}, {"quantity": "shift from the substrate's own line, of a surface atom that the species has changed, in eV", "methods_and_checks": ["Plane-wave PAW DFT in VASP 6.6.1, as the difference of total energies with and without a core hole, corrected on a surface for the hole's periodic images. Each functional takes the same structure, which r²SCAN+rVV10 in our DFT code relaxed, mostly from a learned potential's proposal. Each element's binding energies are tied to one measured line, so the functionals' agreement on their size shows little, and it's their changes between members that test them. The runs have a frozen core, and on our test molecules r²SCAN's 2p shifts of Al, Si, P and S were on average 6 to 7% larger than all-electron PySCF's, by up to 0.6 eV, and some metals' were off by as large a share or more. A small shift whose initial- and final-state parts nearly cancel can be off by a larger one. A member with unlike atoms of an element gives the sort that its note names. Unless the quantity names an element, that atom can be of another element from one member to the next, as the one that binds comes first. Outside metals each face has its own zero, its vacuum level, so a change of binding energy between faces includes that of their potentials, and spectra wouldn't show it as it stands. Members can differ in their site and coverage, and their own records have the known errors."], "members": [{"member": "SiH3(NMe2)", "note": "3d5/2 of surface Ru bonded to H and 9 Ru, and to Si of the species; its sort is unchecked against measurements", "r²SCAN": -0.3, "RPBE": -0.28, "PBEsol": -0.3}, {"member": "SiH3(NEt2)", "note": "3d5/2 of surface Ru bonded to 9 Ru, and to N of the species; its sort is unchecked against measurements", "r²SCAN": -0.05, "RPBE": -0.05, "PBEsol": -0.04}, {"member": "SiH3(NiPr2)", "note": "3d5/2 of surface Ru bonded to H and 9 Ru, and to Si of the species; its sort is unchecked against measurements", "r²SCAN": -0.13, "RPBE": -0.13, "PBEsol": -0.16}, {"member": "SiH3(NSi2H6)", "note": "3d5/2 of surface Ru bonded to H and 9 Ru, and to N and Si of the species; its sort is unchecked against measurements", "r²SCAN": -0.08, "RPBE": -0.08, "PBEsol": -0.09}], "agreement": {"margin": 0.1, "all methods": {"on_each_member's_sign": {"agree": 2, "disagree": 0, "too_close_to_tell": 2}, "on_each_pair's_order": {"agree": 3, "disagree": 0, "too_close_to_tell": 3}}, "RPBE against r²SCAN": {"on_each_member's_sign": {"agree": 2, "disagree": 0, "too_close_to_tell": 2}, "on_each_pair's_order": {"agree": 3, "disagree": 0, "too_close_to_tell": 3}, "mean_difference": 0.005, "mean_absolute_difference_as_percent_of_the_mean_size": 3.6, "mean_absolute_difference_in_changes_between_members_as_percent_of_their_mean_size": 7.5}, "PBEsol against r²SCAN": {"on_each_member's_sign": {"agree": 2, "disagree": 0, "too_close_to_tell": 2}, "on_each_pair's_order": {"agree": 3, "disagree": 0, "too_close_to_tell": 3}, "mean_difference": -0.0075, "mean_absolute_difference_as_percent_of_the_mean_size": 8.9, "mean_absolute_difference_in_changes_between_members_as_percent_of_their_mean_size": 16.3}}}]}